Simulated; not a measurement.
{"formula": "GdTa3O9", "space_group": "C2/m", "property": "band gap", "method": {"name": "HSE06, without phonons or spin–orbit coupling, but for the values that name the coupling", "program": "dft"}, "notes": ["That is with the moments along c, and is only an estimate, since a magnet's band edges may be other states in the two methods.", "Coordinates of k are in the reciprocal axes of the conventional cell.", "The remaining notes are on the crystal's structure and ground state.", "r²SCAN can choose the wrong magnetic order, or give one to a crystal that really has none."], "caution": "The crystal's structure or ground state is in some doubt; see the notes after the results.", "structure": {"cell": {"a": 12.458, "b": 7.551, "c": 6.496, "beta": 94.52}, "sites": [["Gd", "4i", 0.2324, 0, 0.5532], ["Ta", "4e", 0.25, 0.25, 0], ["Ta", "8j", 0.034, 0.2478, 0.2634], ["O", "4i", 0.0417, 0, 0.211], ["O", "4i", 0.2274, 0, 0.9182], ["O", "4i", 0.4265, 0, 0.689], ["O", "8j", 0.0901, 0.214, 0.5697], ["O", "8j", 0.0917, 0.2895, 0.953], ["O", "8j", 0.2086, 0.2129, 0.2823]], "relaxed_in": "r²SCAN", "starting_structure": "a calculated one from the Alexandria database"}, "values": {"band_gap_eV": 4.02, "gap_type": "indirect", "valence_top_at": "Γ", "conduction_bottom_at": "zone-boundary point k = (1, 0, −0.5)", "least_direct_gap_eV": 4.3, "least_direct_gap_at": "zone-boundary point k = (1, 0, 0)", "band_gap_with_spin_orbit_eV": 4.0}, "ground_state": {"method": "r²SCAN", "program": "dft", "energy_above_hull_meV_per_atom": 14, "band_gap_eV": 3.0, "band_gap_with_spin_orbit_eV": 2.98, "magnetic_order": "antiferromagnetic"}, "notes_on_the_results": {"notes": ["The gap with spin–orbit coupling is HSE06's, less the 0.02 eV that the coupling takes from the gap in r²SCAN on this structure.", "The remaining notes are on the crystal's structure and ground state.", "The crystal lies 14 meV per atom above another structure of this formula, one from the Materials Project in space group P2_1/m."], "on_the_method": {"known_error": "In our tests on 35 oxides of early transition metals to which it gave over 4 eV, HSE06's gap was always wider than the measured one, mostly an edge of absorption, by 1.0 eV on average."}}, "run_times": {"this_property": ["HSE06 single point with band energies (26 atoms, 36 k-points, bands at 4 k-points, spin-polarised): 2.4 min on 16 vCPUs (AMD EPYC)."]}}